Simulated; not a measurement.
{"formula": "SnMoO4", "space_group": "I4_1md", "property": "surface energy and work function", "of": {"face": "(1 0 0)", "termination": "O, with SnMoO2 at 1.30 Å beneath it as cut"}, "method": {"name": "r²SCAN on a slab", "program": "dft", "known_error": "In our r²SCAN tests on four faces of Fe and Ni, work functions were 0.25 to 1.0 eV too low, and Fe's mean surface energy matched measurement; other magnets' are untested."}, "notes": ["The slab was started in the crystal's magnetic order, and no other was tried at the face.", "The surface stress is rough: in our test on one face of a metal, it went from 0.8 to 1.9 N/m with the mesh and the thickness.", "The moments are sizes, for each element's outermost atoms, however deep those lie. Each is within a sphere whose radius is about 0.4 of its atom's shortest bond, so a change in that bond at the face changes the value by that alone.", "The cut breaks 4.7 Mo–O (2.01 Å) and 4.7 Sn–O (2.04 Å) bonds per nm², for the two new faces together.", "The slab is bare and stoichiometric. A learned potential (PET-OMat) chose its cut and starting positions, from which r²SCAN relaxed it. A reconstruction may have been missed, and no other thickness was tried.", "The values leave out spin–orbit coupling.", "The remaining notes are on the crystal's structure and ground state.", "Without a U, r²SCAN can turn an insulating oxide or halide with moments into a metal.", "r²SCAN can give a metal moments that are too large, or that the real one lacks, and can choose the wrong order."], "structure": {"cell": {"a": 6.639, "c": 6.411}, "sites": [["Sn", "4a", 0, 0, 0], ["Mo", "4a", 0, 0, 0.5002], ["O", "8b", 0, 0.1931, 0.2509], ["O", "8b", 0, 0.1977, 0.7454]], "relaxed_in": "r²SCAN", "starting_structure": "a calculated one, made by putting other elements into a structure from the Materials Project or the Crystallography Open Database and relaxing it with the learned potential PET-OMat", "slab": {"atoms": 48, "thickness_A": 13.3, "surface_cell": {"a": 6.41, "b": 6.64, "gamma": 90.0}}}, "values": {"surface_energy_J_per_m2": 1.17, "work_function_eV": 4.64, "tensile_surface_stress_averaged_over_directions_N_per_m": 1.1, "outer_atoms_move_out_from_slab_middle_A": {"O": -0.02}, "moment_within_spheres_of_topmost_atoms_μB": {"Mo": {"least": 0.5, "greatest": 1.36}}, "their_moment_within_spheres_in_the_crystal_μB": {"Mo": 1.13}}, "ground_state": {"method": "r²SCAN", "program": "dft", "energy_above_hull_meV_per_atom": 72, "magnetic_order": "ferromagnetic"}, "run_times": {"this_property": ["The learned potential PET-OMat, first guess at the structure, which DFT may not use (12 atoms): 8 s on 4 vCPUs (Intel Xeon).", "The learned potential PET-OMat, screening and relaxations of candidate slabs, 3 runs (at most 96 atoms): from 89 s (1 face) to 5.2 min (13 faces) on 16 vCPUs, summing to 8.2 min.", "r²SCAN relaxation in a fixed cell, 4 runs (spin-polarised, cell with vacuum): from 2.4 min (36 atoms, 49 k-points, 9 steps) to 11 min (72 atoms, 28 k-points, 10 steps) on 16 vCPUs (AMD EPYC), summing to 22 min.", "r²SCAN single point, 8 runs (spin-polarised): from 65 s (12 atoms, 1,400 k-points) to 11 min (72 atoms, 50 k-points, cell with vacuum) on 16 vCPUs (AMD EPYC), summing to 30 min.", "Together these used 16 vCPU-hours.", "These runs were for 4 cuts of its faces together."]}}